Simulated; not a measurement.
{"formula": "Ag9Ga2Sn", "space_group": "P4/mmm", "property": "Bader charges", "method": {"name": "r²SCAN, with Bader's analysis of the density", "program": "our DFT code", "known_error": "In our tests on over 100 crystals, our DFT code's and VASP's mean charges of an element differed by 0.01 e in the median, and by about 0.3 e at most, in perchlorates, where our DFT code's match a calculation with all the electrons."}, "notes": ["A Bader charge is not an oxidation state: in a salt it's usually smaller, and in an alloy it also counts how the atoms share the space.", "Our own script averages the atoms' charges, and gives any maximum of the density on a bond between two like atoms of a non-metal or metalloid to those atoms.", "Electrons between the atoms, as in an electride, count as an atom's unless the density has a maximum there.", "The values leave out spin–orbit coupling.", "The remaining notes are on the crystal's structure and ground state.", "r²SCAN puts grey tin, the reference for Sn, about 0.1 eV per atom too far below white tin, the metal (against the real difference in Mehl et al., arXiv:2010.07168). So a metal's formation energy can be about 0.1 eV too high for each Sn atom, as our fit to measured intermetallics also finds, with a wide scatter. That changes its energy above the hull only where elemental Sn is a competing phase."], "values": {"mean_charges_e": {"Ag": -0.09, "Ga": 0.26, "Sn": 0.26}, "mean_basin_volumes_Å3": {"Ag": 17.7, "Ga": 15.8, "Sn": 20.4}}, "structure": {"cell": {"a": 4.113, "c": 12.469}, "sites": [["Ag", "1a", 0, 0, 0], ["Ag", "2e", 0, 0.5, 0.5], ["Ag", "2g", 0, 0, 0.3383], ["Ag", "4i", 0, 0.5, 0.1764], ["Ga", "2h", 0.5, 0.5, 0.337], ["Sn", "1c", 0.5, 0.5, 0]], "relaxed_in": "r²SCAN", "starting_structure": "a calculated one from the Alexandria database"}, "ground_state": {"method": "r²SCAN", "program": "our DFT code", "energy_above_hull_meV_per_atom": 45, "magnetic_order": "none"}, "run_times": {"this_property": ["Our DFT code, r²SCAN single point with Bader charges (12 atoms, 384 k-points): 23 s on 4 vCPUs (AMD EPYC)."]}}